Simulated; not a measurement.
{"formula": "As2Se3", "space_group": "Pnma", "property": "point defect", "of": {"defect": "interstitial H"}, "method": {"name": "HSE06 supercell at one k-point, with the atoms held where r²SCAN+rVV10 left them after a search in PBEsol, and corrected for its size", "program": "VASP 6.6.1, with our DFT code for the band gap and the permittivities, and pydefect 0.10.1 for the correction", "known_error": "Hydrogen's levels were 0.09 eV from measured ones on average in eight semiconductors."}, "notes": ["Only its likeliest places were calculated, so a lower one may have been missed. Only the nearest neighbours are listed, so longer bonds may be left out."], "caution": "Some of these results are doubtful; see the notes after them.", "values": {"host_band_gap_eV": 1.28, "stable_charges": [1, -1], "transition_levels": [{"charges": "+1/-1", "above_valence_band_eV": 1.01, "below_conduction_band_eV": 0.27}]}, "structure": {"cell": {"a": 11.735, "b": 3.711, "c": 11.447}, "sites": [["As", "4c", 0.0521, 0.25, 0.1738], ["As", "4c", 0.3696, 0.25, 0.9599], ["Se", "4c", 0.0564, 0.25, 0.6239], ["Se", "4c", 0.2081, 0.25, 0.313], ["Se", "4c", 0.3675, 0.25, 0.5557]], "relaxed_in": "r²SCAN+rVV10", "starting_structure": "a calculated one from the Open Quantum Materials Database"}, "ground_state": {"method": "r²SCAN+rVV10", "program": "our DFT code", "energy_above_hull_meV_per_atom": 34, "magnetic_order": "none"}, "notes_on_the_results": {"notes": ["The perfect crystal gains by a distortion that a defect or a carrier set off in another calculation, so it is probably unstable at 0 K, and these numbers are for the undistorted form.", "Charges from +1 to −1 were calculated, in a supercell of 60 atoms whose images lie 11.1 Å apart. There, at one mean-value k-point, away from Γ, VASP relaxed twelve defect structures with PBEsol, and then, with r²SCAN+rVV10, the best at each charge that the defect held. A relaxation stops, often at its first step in the second functional, once it is predicted to gain under 4 meV more in the first or 8 meV in the second, and that gain is counted. One that runs out of steps may have up to 50 meV left. The size correction (after Kumagai and Oba) uses a static permittivity of 10 to over 200 by axis.", "VASP then ran HSE06 on three of the defect's structures and on the perfect cell, with the atoms held. Those are the states that were stable in r²SCAN or might become so, and the hybrid hasn't tested any other charge. The valence-band top is the perfect cell's highest level, moved by r²SCAN's step from its k-point to the true top, and the gap of 1.3 eV is HSE06's by our DFT code.", "As the Fermi level rises through the gap, the defect's charge goes from +1 to −1. (+1/−1) lies 1.01 eV above the valence-band top and 0.27 eV below the conduction-band bottom. It takes more than one electron at once (negative U), and there the charge 0 lies 0.27 eV higher by a hydrogen-like estimate.", "Counting from the valence-band top, the study from r²SCAN+rVV10's energies, in the same gap, has (+1/−1) at 0.88 eV.", "At a charge of +1, it has 1 Se at 1.49 Å. At a charge of −1, it has 1 As at 1.54 Å.", "At a charge of +1 at least one starting structure didn't settle, or rearranged the whole cell, and is left out.", "The remaining notes are on the crystal's structure and ground state.", "The crystal lies 34 meV per atom above another structure of this formula, a measured one (COD 9011471) in space group P2_1/c, whose strongest bonds, judged by their lengths, form layers.", "At its size, the gap in r²SCAN+rVV10 is typically 20 to 40% too narrow, by our tests, and can be under half the real one."]}, "run_times": {"this_property": ["Our DFT code, r²SCAN single point, 2 runs (20 atoms): 15 s (16 k-points) and 38 s (90 k-points) on 4 vCPUs (AMD EPYC).", "Our DFT code, r²SCAN single point with band energies, 3 runs (20 atoms, 48 k-points): from 15 s (bands at 15 k-points) to 61 s (bands at 89 k-points) on 16 vCPUs, summing to 93 s.", "Our DFT code, r²SCAN single point with band energies (20 atoms, 48 k-points, bands at 4 k-points): 29 s on 4 vCPUs (AMD EPYC).", "Our DFT code, HSE06 single point with band energies (20 atoms, 32 k-points, bands at 4 k-points): 4.0 min on 32 vCPUs (AMD EPYC).", "Our DFT code, r²SCAN DFPT Γ-point phonons, permittivity and Born charges with their ground state (20 atoms, 48 k-points, 400-point k-mesh for the field's response in a reduced basis): 48 min on 16 vCPUs (AMD EPYC).", "Our DFT code, r²SCAN DFPT permittivity and Born charges with their ground state (20 atoms, 180 k-points, further k-points of its own for the field's response): 6.8 min on 16 vCPUs (AMD EPYC).", "Our DFT code, r²SCAN DFPT Γ-point phonons with their ground state (20 atoms, 180 k-points): 4.2 min on 16 vCPUs (AMD EPYC).", "pydefect, finite-size charge corrections, 14 runs: 2 to 3 s each on 4 vCPUs (Intel Xeon), summing to 35 s.", "Its runs, timed or not, include those on the perfect crystal, and the semilocal search for the defect's structures."]}}